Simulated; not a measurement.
{"material": "amorphous Sc₀.₉Al₀.₁O₁.₅ on monolayer WSe₂", "family": "amorphous insulators on monolayer channels", "design": {"channel": "WSe2", "host": "Sc", "guest": "Al", "share": 0.1, "nitrogen": 0}, "what": "one periodic stack of amorphous Sc₀.₉Al₀.₁O₁.₅ and monolayer WSe₂, with two interfaces", "formula": "Al5Sc45W12H8O79Se24", "method": "A stack is periodic, with one perfect trigonal prismatic sheet of 12 formula units between the two faces of a film of the insulator. The film was melted and quenched alone by the learned potential PET-MAD, with every mass set to 25 u, and four hydrogens on each face, which extra anions balance (two H₂O in an oxide). Restraints kept it within 21 Å, the anions apart, and each hydrogen on an anion near its face. That potential, with D3's dispersion, laid the sheet on the film and set the stack's height. Then r²SCAN+rVV10 relaxed its atoms for up to about eight steps at Γ, and r²SCAN at one other k-point lined up the sheet and the film's middle by the potentials at their atoms. The insulator's edges are medians over 6 cells of the glass alone, which PET-MAD quenched and r²SCAN relaxed. They are from PBE0 with 1/ε∞ of exact exchange, in one snapshot of PET-MAD's zero-point and 300 K vibrations. The sheet is cut from the 2H crystal, as r²SCAN+rVV10 relaxes that. Its edges are the free sheet's in HSE06, each moved as spin–orbit coupling moves r²SCAN's. The code is our DFT code, but for the crystal, the spin–orbit shifts and the glass's ε∞, which are VASP's.", "check_against_measurements": {"summary": "This method failed its check, against 20 barriers for holes by photoemission on MoS₂ and WS₂ of one or more layers. A change of insulator was 1.31 eV off (root mean square), where 0.5 was allowed and predicting no change gives 1.28. The values were 1.0 eV off, and the worst, one each of TiO₂ and ZnO, 2.5 eV. Three changes of channel on silica were 0.95 eV off, against 0.57. Six conduction edges by internal photoemission were from 0.4 eV too low to 1.4 eV too high. These figures are from before hydrogen was tethered to the anions in the melt. The channel's gap, which the barrier for electrons subtracts, is unchecked, as are the density, the permittivity and the bonds.", "properties": {}}, "caveats": ["The barriers rest on the dipoles of the film's faces, which the potential and the assumed amount of hydrogen set, and the standard errors leave that out. The potential feels no long-range field, and nothing keeps a film unpolarised. So a stack's barriers are for the film's middle, between faces whose own can differ by 2 eV. An insulator that is grown on a sheet may meet it quite differently, and its screening of the sheet's gap isn't included.", "A stack has a gap if r²SCAN gives it over 0.3 eV at its one k-point. The others are averaged in, and the mean is unsound if they are the majority.", "By our own rule, a cell is partly crystallised if its cations' strongest Bragg peak is over half a perfect crystal's. Glassy ones have 0.15 to 0.4 of it, and some lie between.", "The hybrid's gaps of these glasses can miss those of real films by about 2 eV either way. Silica's is 9.9 eV against a measured 8.9 (Afanas'ev and Stesmans, 2000).", "The quick quench leaves defects in some films, such as molecules of water, or silicon with under four anions."], "this_stack": {"electron_barrier_ev": 2.039, "hole_barrier_ev": 2.157, "r2scan_gap_at_one_k_point_ev": 2.31}, "mean_of_all_stacks": {"electron_barrier_ev": 2.127, "hole_barrier_ev": 2.07, "percent_with_a_gap": 100.0}, "partly_crystallised": false, "strongest_bragg_peak_of_the_cations": 0.333, "closest_pair_across_without_hydrogen": {"atoms": "Se–O", "angstrom": 3.29}, "hydrogens_on_no_anion": 0, "oxygens_with_two_or_more_hydrogens": 0, "quench_ps": 14.1, "structure_from_learned_potential": {"lattice_angstrom": [[11.424, 0.0, 0.0], [-5.712, 9.894, 0.0], [0.0, 0.0, 26.19]], "sites_fractional": [["W", 0.1808, 0.6831, 0.0569], ["Se", 0.8477, 0.3487, 0.9931], ["Se", 0.8473, 0.3486, 0.1201], ["W", 0.3474, 0.0153, 0.0565], ["Se", 0.0141, 0.6812, 0.9932], ["Se", 0.0139, 0.6818, 0.1203], ["W", 0.1813, 0.1821, 0.0565], ["Se", 0.8474, 0.8486, 0.9929], ["Se", 0.8475, 0.8489, 0.1202], ["W", 0.35, 0.5163, 0.0573], ["Se", 0.0148, 0.1825, 0.993], ["Se", 0.0143, 0.1817, 0.1199], ["W", 0.515, 0.8487, 0.0565], ["Se", 0.1833, 0.5169, 0.9949], ["Se", 0.1809, 0.5155, 0.1201], ["W", 0.5153, 0.3493, 0.0566], ["Se", 0.1801, 0.014, 0.9933], ["Se", 0.1804, 0.0151, 0.1199], ["W", 0.6813, 0.6821, 0.0566], ["Se", 0.349, 0.3502, 0.9936], ["Se", 0.348, 0.3481, 0.1202], ["W", 0.8474, 0.015, 0.0563], ["Se", 0.5148, 0.6818, 0.993], ["Se", 0.5154, 0.6831, 0.1205], ["W", 0.6807, 0.1818, 0.0565], ["Se", 0.3475, 0.8483, 0.9931], ["Se", 0.3486, 0.8497, 0.1196], ["W", 0.8471, 0.5152, 0.0566], ["Se", 0.5137, 0.1816, 0.9933], ["Se", 0.5141, 0.182, 0.12], ["W", 0.0131, 0.8477, 0.0566], ["Se", 0.6815, 0.5156, 0.9926], ["Se", 0.6811, 0.5155, 0.1203], ["W", 0.0136, 0.3482, 0.0568], ["Se", 0.6811, 0.0153, 0.9928], ["Se", 0.6812, 0.0155, 0.1199], ["Sc", 0.9531, 0.659, 0.7456], ["O", 0.8811, 0.1422, 0.8371], ["Sc", 0.8789, 0.7143, 0.8421], ["O", 0.545, 0.8367, 0.5235], ["Sc", 0.4037, 0.3114, 0.8442], ["Sc", 0.2164, 0.4694, 0.4069], ["Sc", 0.304, 0.5277, 0.7751], ["Sc", 0.4225, 0.9221, 0.4982], ["O", 0.5849, 0.3952, 0.4166], ["O", 0.655, 0.7499, 0.6774], ["O", 0.5897, 0.2797, 0.874], ["O", 0.9273, 0.7385, 0.6809], ["Sc", 0.1014, 0.2785, 0.8409], ["O", 0.0645, 0.1335, 0.5366], ["O", 0.2445, 0.7035, 0.2342], ["O", 0.2257, 0.0321, 0.7058], ["O", 0.0925, 0.2785, 0.4249], ["O", 0.3838, 0.9077, 0.7116], ["O", 0.7744, 0.9581, 0.7537], ["Sc", 0.603, 0.8857, 0.3814], ["O", 0.3797, 0.3857, 0.6443], ["O", 0.4885, 0.1593, 0.3769], ["Sc", 0.5673, 0.8799, 0.7153], ["O", 0.7748, 0.7729, 0.5189], ["O", 0.6066, 0.7457, 0.4317], ["O", 0.5974, 0.4546, 0.8183], ["O", 0.5629, 0.9834, 0.7825], ["O", 0.8819, 0.4867, 0.7089], ["O", 0.3339, 0.31, 0.5466], ["Sc", 0.0351, 0.4355, 0.7129], ["O", 0.1052, 0.5545, 0.4261], ["O", 0.5243, 0.6246, 0.5899], ["O", 0.8103, 0.267, 0.4238], ["Sc", 0.4406, 0.5898, 0.6669], ["O", 0.3057, 0.405, 0.8289], ["O", 0.9777, 0.3279, 0.5171], ["O", 0.1756, 0.7803, 0.349], ["Sc", 0.8236, 0.8254, 0.7181], ["Sc", 0.3609, 0.1424, 0.5462], ["Sc", 0.4694, 0.0898, 0.7636], ["O", 0.4749, 0.1207, 0.4911], ["Sc", 0.3351, 0.808, 0.7882], ["Sc", 0.3764, 0.2487, 0.3933], ["O", 0.6766, 0.2548, 0.7767], ["Sc", 0.7867, 0.5743, 0.5137], ["O", 0.8429, 0.8424, 0.8711], ["O", 0.7979, 0.3622, 0.6191], ["Sc", 0.182, 0.0243, 0.7777], ["O", 0.0595, 0.7207, 0.8648], ["O", 0.0879, 0.4115, 0.7863], ["Sc", 0.3738, 0.9547, 0.3755], ["Al", 0.6877, 0.2777, 0.5656], ["O", 0.1939, 0.9588, 0.5213], ["Sc", 0.7142, 0.3065, 0.6933], ["Sc", 0.8865, 0.1438, 0.4194], ["O", 0.306, 0.9612, 0.8082], ["Sc", 0.0392, 0.434, 0.5843], ["Sc", 0.0751, 0.5514, 0.8355], ["O", 0.3747, 0.4221, 0.3868], ["O", 0.9757, 0.8335, 0.5821], ["O", 0.2312, 0.042, 0.3763], ["Sc", 0.7651, 0.1316, 0.7807], ["O", 0.3813, 0.2157, 0.7783], ["Sc", 0.2544, 0.7102, 0.6782], ["O", 0.624, 0.4249, 0.7081], ["O", 0.4433, 0.8462, 0.3356], ["Sc", 0.2648, 0.708, 0.3057], ["Sc", 0.8584, 0.0954, 0.6637], ["O", 0.2336, 0.5241, 0.3304], ["O", 0.9915, 0.8532, 0.7845], ["Sc", 0.3611, 0.0139, 0.6514], ["Sc", 0.1445, 0.7825, 0.5617], ["O", 0.7665, 0.6684, 0.7685], ["O", 0.7005, 0.1311, 0.558], ["Sc", 0.0773, 0.9326, 0.6485], ["O", 0.4285, 0.7602, 0.64], ["O", 0.0282, 0.8849, 0.4465], ["O", 0.4241, 0.9855, 0.5803], ["O", 0.085, 0.1218, 0.7996], ["Sc", 0.7371, 0.756, 0.5989], ["O", 0.9016, 0.5965, 0.4519], ["Sc", 0.0818, 0.7184, 0.4177], ["Sc", 0.6138, 0.2112, 0.4386], ["O", 0.244, 0.1036, 0.6138], ["Al", 0.6837, 0.8424, 0.4887], ["Sc", 0.5218, 0.4442, 0.5782], ["O", 0.3339, 0.5132, 0.4746], ["O", 0.0744, 0.5556, 0.6454], ["O", 0.9536, 0.9924, 0.6765], ["O", 0.4537, 0.4957, 0.7373], ["O", 0.785, 0.0177, 0.3673], ["O", 0.1353, 0.6692, 0.7504], ["O", 0.5371, 0.2733, 0.5839], ["O", 0.5041, 0.1752, 0.6914], ["Sc", 0.3703, 0.6292, 0.5433], ["O", 0.8684, 0.5165, 0.8205], ["Sc", 0.196, 0.2899, 0.4924], ["O", 0.6559, 0.0359, 0.6656], ["Sc", 0.9816, 0.9289, 0.5165], ["O", 0.1878, 0.8264, 0.6358], ["O", 0.8229, 0.0111, 0.4807], ["Sc", 0.2019, 0.2667, 0.6048], ["Sc", 0.8978, 0.981, 0.8183], ["Al", 0.7001, 0.3788, 0.8228], ["O", 0.5856, 0.5071, 0.5051], ["O", 0.2757, 0.1772, 0.4599], ["O", 0.9796, 0.5882, 0.5568], ["O", 0.7421, 0.3713, 0.5075], ["Sc", 0.9252, 0.4311, 0.4673], ["O", 0.9948, 0.2433, 0.617], ["O", 0.2226, 0.457, 0.5756], ["Sc", 0.8792, 0.1346, 0.5469], ["O", 0.2738, 0.6509, 0.8324], ["O", 0.4214, 0.7143, 0.7457], ["O", 0.2699, 0.8825, 0.4417], ["O", 0.7351, 0.5729, 0.5932], ["O", 0.8686, 0.2408, 0.7152], ["Al", 0.2026, 0.9959, 0.4522], ["Sc", 0.8956, 0.5727, 0.6306], ["O", 0.2291, 0.2059, 0.8878], ["O", 0.2382, 0.5102, 0.6973], ["O", 0.2741, 0.7327, 0.5302], ["Sc", 0.5137, 0.5384, 0.4424], ["Sc", 0.5829, 0.9488, 0.596], ["O", 0.7784, 0.9598, 0.5939], ["Al", 0.6124, 0.5249, 0.757], ["Sc", 0.4213, 0.298, 0.7035], ["O", 0.0512, 0.4053, 0.886], ["O", 0.5381, 0.9806, 0.4276], ["H", 0.6326, 0.4193, 0.3845], ["H", 0.2812, 0.4857, 0.3134], ["H", 0.2664, 0.7481, 0.2017], ["H", 0.1429, 0.9929, 0.3612], ["H", 0.5965, 0.2172, 0.8966], ["H", 0.1407, 0.8065, 0.8701], ["H", 0.0864, 0.4332, 0.9201], ["H", 0.1982, 0.1302, 0.9107]]}, "structure_after_r2scan": {"lattice_angstrom": [[11.424, 0.0, 0.0], [-5.712, 9.894, 0.0], [0.0, 0.0, 26.19]], "sites_fractional": [["W", 0.2284, 0.7112, 0.0601], ["Se", 0.8943, 0.3771, 0.9964], ["Se", 0.8957, 0.3777, 0.124], ["W", 0.3955, 0.0442, 0.0601], ["Se", 0.0617, 0.7106, 0.9962], ["Se", 0.0616, 0.7106, 0.124], ["W", 0.2289, 0.2115, 0.0597], ["Se", 0.8959, 0.8781, 0.996], ["Se", 0.8952, 0.8774, 0.1239], ["W", 0.3964, 0.5444, 0.0598], ["Se", 0.0615, 0.2109, 0.9962], ["Se", 0.0624, 0.2112, 0.1236], ["W", 0.5625, 0.8774, 0.0598], ["Se", 0.2298, 0.5453, 0.9968], ["Se", 0.2291, 0.5442, 0.1236], ["W", 0.5622, 0.3779, 0.0599], ["Se", 0.2283, 0.0432, 0.9966], ["Se", 0.2284, 0.0443, 0.1236], ["W", 0.7292, 0.7116, 0.0597], ["Se", 0.396, 0.3778, 0.9959], ["Se", 0.3955, 0.3777, 0.1236], ["W", 0.8955, 0.0441, 0.06], ["Se", 0.5627, 0.7112, 0.9957], ["Se", 0.5625, 0.7109, 0.1236], ["W", 0.729, 0.2106, 0.0603], ["Se", 0.3954, 0.8776, 0.9962], ["Se", 0.3962, 0.8781, 0.1233], ["W", 0.8954, 0.5442, 0.0601], ["Se", 0.5624, 0.2103, 0.9968], ["Se", 0.5621, 0.2112, 0.1238], ["W", 0.0612, 0.8768, 0.0601], ["Se", 0.7292, 0.5446, 0.9959], ["Se", 0.7287, 0.5446, 0.1235], ["W", 0.0617, 0.3775, 0.0599], ["Se", 0.7291, 0.0444, 0.996], ["Se", 0.7289, 0.0437, 0.1238], ["Sc", 0.9406, 0.6495, 0.7441], ["O", 0.8712, 0.1381, 0.8382], ["Sc", 0.867, 0.7038, 0.8406], ["O", 0.5333, 0.8297, 0.5233], ["Sc", 0.3919, 0.3042, 0.8425], ["Sc", 0.204, 0.4636, 0.4069], ["Sc", 0.289, 0.517, 0.7727], ["Sc", 0.4103, 0.9147, 0.4955], ["O", 0.5692, 0.3861, 0.4163], ["O", 0.6416, 0.7482, 0.679], ["O", 0.5696, 0.2672, 0.8726], ["O", 0.914, 0.7299, 0.68], ["Sc", 0.0926, 0.273, 0.8428], ["O", 0.0524, 0.1282, 0.5354], ["O", 0.2391, 0.7149, 0.2326], ["O", 0.2084, 0.0157, 0.7055], ["O", 0.0781, 0.273, 0.4253], ["O", 0.3705, 0.8964, 0.7093], ["O", 0.7636, 0.9499, 0.7565], ["Sc", 0.5892, 0.877, 0.38], ["O", 0.3672, 0.3788, 0.6433], ["O", 0.4745, 0.1519, 0.3758], ["Sc", 0.5638, 0.8729, 0.7185], ["O", 0.7624, 0.7669, 0.5185], ["O", 0.592, 0.7389, 0.4312], ["O", 0.5841, 0.4442, 0.8166], ["O", 0.5498, 0.9733, 0.7822], ["O", 0.8666, 0.4765, 0.709], ["O", 0.3226, 0.3004, 0.5459], ["Sc", 0.0197, 0.4234, 0.7129], ["O", 0.0913, 0.5482, 0.4254], ["O", 0.5186, 0.6183, 0.5907], ["O", 0.7963, 0.2595, 0.4229], ["Sc", 0.4267, 0.581, 0.6661], ["O", 0.293, 0.3962, 0.8264], ["O", 0.96, 0.32, 0.5169], ["O", 0.1638, 0.7738, 0.3484], ["Sc", 0.8141, 0.8188, 0.7196], ["Sc", 0.3505, 0.1339, 0.5464], ["Sc", 0.4554, 0.0796, 0.7627], ["O", 0.4627, 0.1129, 0.4904], ["Sc", 0.3165, 0.7959, 0.784], ["Sc", 0.362, 0.2423, 0.3903], ["O", 0.6619, 0.2444, 0.7766], ["Sc", 0.7742, 0.5677, 0.5129], ["O", 0.8301, 0.8287, 0.8716], ["O", 0.7865, 0.3533, 0.6185], ["Sc", 0.1672, 0.0147, 0.7772], ["O", 0.0531, 0.7173, 0.8592], ["O", 0.0718, 0.4005, 0.7866], ["Sc", 0.3608, 0.9482, 0.3739], ["Al", 0.6761, 0.2711, 0.5647], ["O", 0.1816, 0.9548, 0.52], ["Sc", 0.6999, 0.2965, 0.6923], ["Sc", 0.8734, 0.137, 0.4179], ["O", 0.2901, 0.9491, 0.8064], ["Sc", 0.0242, 0.4236, 0.5839], ["Sc", 0.0628, 0.5412, 0.8355], ["O", 0.3609, 0.4158, 0.3857], ["O", 0.963, 0.8274, 0.5808], ["O", 0.2172, 0.0342, 0.375], ["Sc", 0.7549, 0.1253, 0.7814], ["O", 0.3658, 0.2043, 0.7767], ["Sc", 0.238, 0.697, 0.6753], ["O", 0.6101, 0.4148, 0.7063], ["O", 0.4295, 0.8387, 0.3344], ["Sc", 0.2518, 0.7014, 0.3047], ["Sc", 0.8438, 0.0845, 0.6612], ["O", 0.2243, 0.5195, 0.3298], ["O", 0.9737, 0.8472, 0.7831], ["Sc", 0.3461, 0.0031, 0.6508], ["Sc", 0.1307, 0.7763, 0.5597], ["O", 0.7553, 0.6553, 0.7671], ["O", 0.6867, 0.1232, 0.5577], ["Sc", 0.0637, 0.9237, 0.6475], ["O", 0.39, 0.7273, 0.6275], ["O", 0.0164, 0.8792, 0.4455], ["O", 0.4107, 0.9789, 0.5798], ["O", 0.0749, 0.1125, 0.8038], ["Sc", 0.7269, 0.7494, 0.5985], ["O", 0.8895, 0.5911, 0.4514], ["Sc", 0.0693, 0.7127, 0.4169], ["Sc", 0.6001, 0.2057, 0.4374], ["O", 0.2322, 0.0965, 0.6142], ["Al", 0.6704, 0.8346, 0.4878], ["Sc", 0.5102, 0.4371, 0.577], ["O", 0.3195, 0.5032, 0.4744], ["O", 0.0578, 0.5434, 0.6455], ["O", 0.9398, 0.9838, 0.6763], ["O", 0.4427, 0.4886, 0.7361], ["O", 0.7715, 0.0098, 0.3661], ["O", 0.1212, 0.657, 0.7484], ["O", 0.5267, 0.2671, 0.5838], ["O", 0.4902, 0.1647, 0.6909], ["Sc", 0.3577, 0.6311, 0.5496], ["O", 0.8544, 0.5035, 0.8222], ["Sc", 0.1875, 0.2857, 0.4916], ["O", 0.6379, 0.0177, 0.6652], ["Sc", 0.9693, 0.9242, 0.5149], ["O", 0.1721, 0.8156, 0.6341], ["O", 0.8098, 0.0038, 0.4797], ["Sc", 0.1889, 0.2597, 0.6035], ["Sc", 0.8864, 0.9739, 0.8214], ["Al", 0.6855, 0.3677, 0.823], ["O", 0.5738, 0.5013, 0.5044], ["O", 0.2653, 0.173, 0.4574], ["O", 0.9675, 0.581, 0.5565], ["O", 0.7297, 0.3652, 0.5068], ["Sc", 0.9121, 0.4242, 0.466], ["O", 0.9813, 0.2343, 0.616], ["O", 0.2078, 0.4458, 0.574], ["Sc", 0.8664, 0.1276, 0.5452], ["O", 0.2629, 0.6405, 0.8285], ["O", 0.4008, 0.7017, 0.7372], ["O", 0.2575, 0.8776, 0.4404], ["O", 0.7247, 0.5661, 0.5923], ["O", 0.8511, 0.2284, 0.7143], ["Al", 0.191, 0.9914, 0.4507], ["Sc", 0.8826, 0.5642, 0.6298], ["O", 0.2251, 0.2107, 0.8909], ["O", 0.219, 0.4906, 0.6963], ["O", 0.2609, 0.729, 0.5271], ["Sc", 0.4975, 0.531, 0.4424], ["Sc", 0.5692, 0.9422, 0.5942], ["O", 0.7669, 0.9537, 0.5931], ["Al", 0.6, 0.5144, 0.7555], ["Sc", 0.4083, 0.2892, 0.702], ["O", 0.0566, 0.4076, 0.8892], ["O", 0.5246, 0.9716, 0.4264], ["H", 0.6204, 0.4138, 0.3849], ["H", 0.2757, 0.4817, 0.3152], ["H", 0.2726, 0.7795, 0.2055], ["H", 0.1296, 0.9815, 0.3596], ["H", 0.5715, 0.1999, 0.894], ["H", 0.1351, 0.8042, 0.8607], ["H", 0.1155, 0.4483, 0.9182], ["H", 0.193, 0.1304, 0.9113]]}, "definitions": "The barrier for holes is the channel's valence edge less the insulator's, and that for electrons is the insulator's conduction edge less the channel's. By our own rule, the glass's valence edge passes over one filled level for every 20 anions, which in oxides usually puts it 0.2 to 0.7 eV under the highest, and with nitrogen can put it further. Its conduction edge passes over up to as many empty levels that are spread over fewer than ten atoms.", "run_times": ["r²SCAN and HSE06 on the channel in our DFT code, 2 runs (3 to 12 atoms): 24 to 45 s each on 16 vCPUs (AMD EPYC, Intel Xeon).", "melt, quench and vibrations of the glass with PET-MAD, 6 runs (105 atoms): 1,690 to 1,758 s each on 4 vCPUs (AMD EPYC).", "r²SCAN relaxation of the glass in our DFT code, 6 runs (105 atoms): 90 to 302 s each on 16 vCPUs (AMD EPYC, Intel Xeon).", "levels of the glass in our DFT code, once with HSE06 and twice with dielectric-dependent PBE0, 6 runs (105 atoms): 228 to 776 s each on 16 vCPUs (AMD EPYC, Intel Xeon).", "melt and quench of the film with PET-MAD, 16 runs (137 atoms): 1,445 to 3,512 s each on 4 vCPUs (AMD EPYC).", "relaxation of the sheet on the film with PET-MAD and D3, 16 runs (173 atoms): 386 to 1,202 s each on 4 vCPUs (AMD EPYC).", "r²SCAN+rVV10 relaxation of the stack in our DFT code, 16 runs (173 atoms): 85 to 208 s each on 16 vCPUs (AMD EPYC, Intel Xeon)."]}